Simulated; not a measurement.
{"material": "amorphous SiO₂/largely crystalline HfO₂ with an oxide layer of 75% Na and 25% Ti", "family": "dipole layers between amorphous silica and largely crystalline hafnia", "design": {"dopant": "Ti", "codopant": "Na", "share": 75}, "added_cations_1e14_per_cm2": {"Na": 5.44, "Ti": 1.81}, "method": "Learned potentials made this structure. NEP89 quenched the two films, and PET-MAD relaxed them, and then, with every mass set to 25 u, melted the middle of the stack at 5000 K, held it at 3200 K for 4.5 ps, cooled it to 1400 K in 9 ps and then to 100 K, and relaxed it. r²SCAN at 500 eV (PAW, Γ point, dipole correction) then relaxed it for up to 12 steps, towards 0.12 eV/Å. Atoms tagged 0 stayed where the potentials put them, and those tagged 2 moved as one body. The undoped stacks' and crystalline oxides' values were calculated beforehand in the DFT code, with the same PAW files. A threshold shift is the vacuum step of a blank, which is the same stack with a layer of HfO₂, less this stack's.", "check_against_measurements": "This method missed its check: for six elements, differences between mean shifts were 0.32 V off, where 0.25 was allowed and predicting no change gives 0.44. That supports a large change's direction, and not its size. The other quantities are unchecked. No measured shift was compared for Na. Measured with Ti alone, in other stacks: about +0.25 V for 1 nm of its oxide (Maeng et al., Applied Physics Letters 96, 082905, 2010).", "limits": "There is no silicon channel, gate metal or fixed charge, and the layer was put at the interface by hand. The potentials have no explicit long-range electrostatics. PET-MAD's energies favour large dipoles more than r²SCAN's do, so it probably exaggerates differences between layers. The slab's free faces can set its gap. The melt's height is fixed by an assumed volume for each oxide, which the added thickness mostly repeats.", "note": "This is one small glass. Its step scatters from glass to glass by 0.6 to 1.2 V, depending on the layer, so only the mean of many is a prediction. A state's shares are as the DFT code divides it among the atoms, and another division would give other shares.", "zero_of_the_shifts": "The blank only adds HfO₂ to HfO₂, which should shift nothing, yet its vacuum step lies 0.26 ± 0.05 V from that of the stack with no layer, for an unknown cause. So the zero of these shifts is unsure by about that much, and those from the blank were mostly more negative than the measured ones.", "threshold_shift_of_all_cells_V": {"mean": -1.309, "standard_error": 0.075, "cells": 128, "mean_from_the_stack_with_no_layer": -1.045}, "r2SCAN": {"vacuum_step_hafnia_less_silica_eV": -0.404, "slab_gap_eV": 3.815, "highest_filled_state_shares": {"O": 0.95, "Si": 0.0, "Hf": 0.03, "Na": 0.0, "Ti": 0.02}, "lowest_empty_state_shares": {"O": 0.25, "Si": 0.01, "Hf": 0.06, "Na": 0.0, "Ti": 0.67}, "threshold_shift_V": -0.623, "largest_force_left_eV_per_angstrom": 0.091, "dopants": {"Na": {"effective_coordination_number": 4.17, "oxygen_bond_angstrom": 2.373, "share_of_its_oxygens_on_Si": 0.32, "share_of_its_oxygens_on_Hf": 0.77}, "Ti": {"effective_coordination_number": 3.73, "oxygen_bond_angstrom": 1.811, "share_of_its_oxygens_on_Si": 0.0, "share_of_its_oxygens_on_Hf": 1.0}}, "Si_O_Si_bridges": 46, "oxygens_on_one_Si": 4, "O_O_bonds": 0}, "structure_from_the_learned_potentials": {"cell_angstrom": [10.5, 10.5, 28.0], "elements": "O Si O Si O O O O O O Si O Si O O O O Si O Si O O O Si O O Si O O O O Si Si Si O O Si O Si O O O O O O O Si Si Si O Si O Si Si O Si O O O O Si O Si Si O O O O O O Si O O Hf O O O O O O O Hf O O Hf O O Hf Hf Hf Hf O O O O O Hf O O O O O Hf O Hf Hf Hf O Hf O Hf Hf O O O Hf O Hf Hf O O O O Hf O O O O O O Hf O O Hf O O Hf O O Hf Hf O O O Na O O Na O Ti Na Na O Ti O Na O O Na", "tags": "100011000101101101011011100110011111000111001110001001111000010000000100112112122211122211122211212112212121122112112112212212222112221121122211111111111111111", "positions_angstrom": [[1.393, 2.803, 10.426], [8.499, 0.38, 6.333], [6.005, 5.307, 7.925], [9.253, 5.872, 6.868], [6.752, 2.49, 11.897], [7.019, 3.915, 9.815], [2.183, 1.842, 8.114], [8.112, 10.235, 7.776], [0.698, 2.908, 6.193], [6.482, 9.065, 9.448], [9.8, 2.844, 7.04], [9.946, 5.518, 10.282], [0.964, 1.74, 9.25], [5.594, 0.103, 7.306], [2.545, 2.717, 12.911], [8.475, 0.632, 11.232], [1.512, 9.627, 7.782], [6.496, 7.902, 10.607], [10.091, 1.973, 8.377], [9.203, 6.859, 9.702], [4.461, 4.291, 9.776], [7.318, 10.379, 5.321], [6.684, 1.183, 9.465], [4.629, 5.562, 10.827], [6.591, 8.274, 12.162], [7.854, 5.862, 6.036], [1.434, 7.113, 6.019], [3.731, 0.805, 16.791], [2.747, 8.274, 9.752], [1.994, 0.681, 5.753], [9.397, 4.352, 7.406], [10.464, 8.048, 11.853], [10.044, 0.448, 11.498], [1.217, 2.878, 12.075], [9.762, 6.757, 12.582], [8.317, 8.655, 15.606], [5.011, 2.874, 6.118], [5.503, 6.865, 5.818], [4.252, 7.87, 5.826], [7.751, 6.893, 10.346], [5.26, 6.903, 10.198], [0.516, 0.419, 10.182], [9.069, 6.907, 8.131], [4.816, 9.271, 5.11], [10.054, 8.117, 10.286], [3.207, 6.098, 11.36], [6.975, 4.021, 11.437], [2.5, 8.381, 8.174], [2.096, 2.129, 6.509], [8.59, 2.023, 6.31], [2.925, 7.742, 11.287], [5.71, 4.23, 5.537], [5.738, 3.947, 8.801], [9.762, 5.262, 11.874], [8.316, 4.57, 12.144], [6.911, 1.06, 11.078], [0.375, 4.252, 12.454], [1.685, 7.072, 7.638], [0.053, 6.23, 5.9], [9.991, 10.393, 6.027], [1.025, 9.971, 6.252], [5.697, 4.933, 11.935], [6.66, 10.376, 8.488], [6.28, 5.552, 6.324], [3.852, 8.416, 7.292], [5.303, 1.534, 5.236], [3.381, 3.003, 6.084], [5.571, 2.79, 7.662], [1.128, 8.597, 5.424], [0.101, 1.676, 12.394], [5.718, 0.02, 5.683], [2.946, 6.941, 5.333], [4.37, 2.702, 18.833], [7.994, 9.286, 17.564], [6.404, 9.162, 21.07], [6.071, 8.206, 17.862], [0.862, 7.41, 18.113], [6.401, 3.915, 21.072], [9.684, 5.246, 16.997], [8.154, 3.589, 22.883], [8.153, 8.84, 22.884], [4.651, 5.029, 21.365], [1.572, 10.239, 19.193], [9.461, 0.635, 14.885], [0.153, 1.163, 16.476], [9.902, 9.163, 21.067], [1.16, 1.147, 22.83], [8.152, 10.278, 21.357], [4.772, 4.103, 17.417], [2.946, 1.287, 18.686], [8.09, 4.003, 16.83], [9.905, 1.188, 20.876], [4.654, 1.147, 22.83], [2.9, 3.916, 21.072], [6.375, 5.406, 17.064], [6.441, 0.108, 17.018], [4.654, 10.277, 21.358], [4.657, 10.496, 19.164], [1.151, 3.587, 22.89], [1.574, 10.084, 16.242], [7.705, 3.855, 14.99], [6.403, 6.439, 20.881], [2.902, 7.693, 22.462], [8.408, 7.599, 18.611], [2.902, 2.44, 22.457], [4.662, 9.399, 16.922], [9.903, 2.442, 22.458], [4.706, 5.583, 19.166], [3.14, 1.87, 14.993], [1.148, 8.84, 22.884], [1.152, 5.027, 21.365], [9.884, 6.174, 18.7], [4.93, 8.768, 15.116], [2.905, 1.193, 20.87], [7.844, 0.054, 19.2], [2.735, 6.448, 18.658], [4.648, 3.587, 22.886], [6.576, 6.505, 18.748], [5.258, 9.559, 13.27], [9.906, 3.912, 21.071], [8.146, 1.15, 22.828], [1.135, 5.174, 19.271], [1.159, 6.399, 22.834], [1.151, 10.279, 21.357], [7.06, 10.456, 13.885], [2.907, 6.443, 20.878], [2.901, 9.167, 21.075], [9.902, 6.439, 20.88], [8.154, 6.399, 22.836], [3.074, 5.211, 17.204], [6.236, 1.232, 18.734], [6.401, 1.189, 20.872], [4.654, 8.836, 22.884], [6.404, 7.691, 22.462], [4.34, 3.273, 15.635], [6.552, 2.872, 17.627], [9.903, 7.695, 22.46], [3.188, 8.273, 17.826], [4.261, 0.741, 13.872], [6.401, 2.442, 22.455], [8.155, 5.029, 21.363], [4.653, 6.396, 22.84], [1.2, 2.324, 15.231], [1.378, 2.15, 17.919], [6.403, 1.793, 15.18], [3.914, 8.615, 12.137], [9.231, 2.395, 17.141], [6.723, 5.846, 14.369], [9.998, 9.53, 12.458], [1.216, 9.2, 17.739], [10.092, 2.629, 19.198], [1.174, 4.165, 16.69], [8.12, 5.084, 19.222], [8.606, 9.745, 14.236], [9.941, 9.903, 17.564], [4.247, 1.938, 11.822], [1.512, 7.89, 12.058], [5.678, 0.236, 11.59], [9.348, 2.785, 13.978]]}, "structure_after_r2SCAN": {"cell_angstrom": [10.5, 10.5, 28.0], "elements": "O Si O Si O O O O O O Si O Si O O O O Si O Si O O O Si O O Si O O O O Si Si Si O O Si O Si O O O O O O O Si Si Si O Si O Si Si O Si O O O O Si O Si Si O O O O O O Si O O Hf O O O O O O O Hf O O Hf O O Hf Hf Hf Hf O O O O O Hf O O O O O Hf O Hf Hf Hf O Hf O Hf Hf O O O Hf O Hf Hf O O O O Hf O O O O O O Hf O O Hf O O Hf O O Hf Hf O O O Na O O Na O Ti Na Na O Ti O Na O O Na", "tags": "100011000101101101011011100110011111000111001110001001111000010000000100112112122211122211122211212112212121122112112112212212222112221121122211111111111111111", "positions_angstrom": [[1.344, 2.855, 10.385], [8.499, 0.38, 6.333], [6.005, 5.307, 7.925], [9.253, 5.872, 6.868], [6.734, 2.477, 11.898], [7.001, 3.912, 9.823], [2.183, 1.842, 8.114], [8.112, 10.235, 7.776], [0.698, 2.908, 6.193], [6.459, 9.057, 9.42], [9.8, 2.844, 7.04], [9.935, 5.562, 10.272], [0.957, 1.752, 9.248], [5.594, 0.103, 7.306], [2.477, 2.722, 12.824], [8.404, 0.559, 11.247], [1.512, 9.627, 7.782], [6.469, 7.915, 10.6], [10.091, 1.973, 8.377], [9.169, 6.885, 9.702], [4.444, 4.295, 9.744], [7.318, 10.379, 5.321], [6.703, 1.191, 9.445], [4.603, 5.554, 10.809], [6.59, 8.345, 12.139], [7.854, 5.862, 6.036], [1.434, 7.113, 6.019], [3.591, 0.871, 16.644], [2.731, 8.268, 9.746], [1.994, 0.681, 5.753], [9.397, 4.352, 7.406], [10.42, 8.079, 11.836], [9.994, 0.472, 11.467], [1.136, 2.93, 12.032], [9.687, 6.802, 12.561], [8.114, 8.735, 15.425], [5.011, 2.874, 6.118], [5.503, 6.865, 5.818], [4.252, 7.87, 5.826], [7.711, 6.892, 10.329], [5.23, 6.911, 10.211], [0.499, 0.433, 10.174], [9.069, 6.907, 8.131], [4.816, 9.271, 5.11], [9.988, 8.166, 10.274], [3.163, 6.058, 11.319], [6.946, 4.014, 11.451], [2.5, 8.381, 8.174], [2.096, 2.129, 6.509], [8.59, 2.023, 6.31], [2.877, 7.694, 11.268], [5.71, 4.23, 5.537], [5.738, 3.947, 8.801], [9.726, 5.308, 11.861], [8.313, 4.555, 12.1], [6.85, 1.049, 11.068], [0.362, 4.326, 12.433], [1.685, 7.072, 7.638], [0.053, 6.23, 5.9], [9.991, 10.393, 6.027], [1.025, 9.971, 6.252], [5.664, 4.928, 11.919], [6.66, 10.376, 8.488], [6.28, 5.552, 6.324], [3.852, 8.416, 7.292], [5.303, 1.534, 5.236], [3.381, 3.003, 6.084], [5.571, 2.79, 7.662], [1.128, 8.597, 5.424], [-0.02, 1.763, 12.308], [5.718, 0.02, 5.683], [2.946, 6.941, 5.333], [4.192, 2.828, 18.616], [7.843, 9.422, 17.385], [6.232, 9.305, 20.845], [5.914, 8.356, 17.745], [0.696, 7.536, 17.843], [6.23, 4.058, 20.846], [9.52, 5.378, 16.759], [7.982, 3.732, 22.657], [7.982, 8.983, 22.658], [4.48, 5.172, 21.14], [1.396, 10.357, 18.949], [9.283, 0.697, 14.686], [-0.046, 1.288, 16.273], [9.731, 9.306, 20.841], [0.988, 1.29, 22.604], [7.98, 10.421, 21.131], [4.584, 4.232, 17.21], [2.771, 1.414, 18.487], [7.904, 4.156, 16.625], [9.734, 1.331, 20.65], [4.482, 1.29, 22.604], [2.728, 4.059, 20.847], [6.182, 5.557, 16.839], [6.286, 0.233, 16.82], [4.482, 10.42, 21.132], [4.495, 10.62, 18.962], [0.979, 3.73, 22.665], [1.439, 10.26, 15.992], [7.474, 4.018, 14.797], [6.231, 6.582, 20.655], [2.73, 7.836, 22.236], [8.248, 7.721, 18.39], [2.73, 2.583, 22.232], [4.527, 9.495, 16.774], [9.731, 2.585, 22.232], [4.529, 5.699, 18.947], [2.919, 1.87, 14.867], [0.977, 8.983, 22.659], [0.981, 5.17, 21.139], [9.727, 6.306, 18.462], [4.87, 8.74, 15.016], [2.734, 1.336, 20.644], [7.698, 0.213, 18.982], [2.559, 6.573, 18.433], [4.477, 3.73, 22.66], [6.41, 6.627, 18.544], [5.14, 9.609, 13.218], [9.734, 4.055, 20.846], [7.974, 1.293, 22.602], [0.97, 5.316, 19.042], [0.987, 6.542, 22.608], [0.98, 10.422, 21.131], [6.878, 10.605, 13.779], [2.736, 6.586, 20.652], [2.73, 9.31, 20.85], [9.731, 6.582, 20.655], [7.983, 6.542, 22.61], [2.91, 5.369, 16.964], [6.062, 1.366, 18.518], [6.229, 1.332, 20.646], [4.482, 8.979, 22.658], [6.232, 7.834, 22.236], [4.1, 3.304, 15.493], [6.375, 3.013, 17.419], [9.731, 7.838, 22.234], [3.013, 8.404, 17.612], [4.057, 0.717, 13.758], [6.229, 2.584, 22.23], [7.983, 5.172, 21.137], [4.481, 6.539, 22.614], [0.988, 2.423, 14.998], [1.22, 2.281, 17.68], [6.204, 1.95, 15.024], [3.876, 8.541, 12.121], [9.038, 2.531, 16.9], [6.433, 6.17, 14.466], [10.006, 9.569, 12.431], [1.082, 9.324, 17.48], [9.923, 2.767, 18.965], [1.019, 4.322, 16.378], [7.955, 5.208, 18.98], [8.408, 9.814, 14.056], [9.79, 10.019, 17.317], [4.159, 1.947, 11.747], [1.46, 7.85, 12.016], [5.558, 0.257, 11.484], [9.134, 2.867, 13.848]]}, "run_times": ["melt and quench of 2 cells with the learned potential PET-MAD, 64 runs (159 atoms): 2,550 to 6,234 s each on 4 vCPUs (AMD EPYC, Intel Xeon).", "r²SCAN relaxation, 128 runs (159 atoms): 99 to 938 s each on 16 vCPUs (AMD EPYC, Intel Xeon).", "HSE06 single point, 4 runs (159 atoms): 542 to 815 s each on 16 vCPUs (AMD EPYC, Intel Xeon)."]}